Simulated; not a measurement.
{"formula": "AgMg2GaS4", "space_group": "I-42m", "property": "point defect", "of": {"defect": "Mg on Ag's site"}, "method": {"name": "r²SCAN supercell at one k-point, searched from several starting structures in PBEsol, corrected for its size, and set against HSE06's band edges", "program": "VASP 6.6.1, with our DFT code for the band edges and the permittivity, and pydefect 0.10.1 for the correction", "known_error": "This sort of defect wasn't checked systematically, but donors' levels deeper than 0.1 eV were 0.4 eV from measured ones on average, and anion vacancies' 0.6 eV; formation energies were 0.5 eV off for Schottky and Frenkel pairs, nearly all in halides, and a like calculation of neutral oxygen vacancies was 0.8 eV off."}, "notes": ["Charges from +1 to −1 were calculated, in a supercell of 48 atoms whose images lie 10.5 Å apart. There, at one mean-value k-point, away from Γ, VASP relaxed ten defect structures with PBEsol, and then, with r²SCAN, the best at each charge that the defect held. A relaxation stops, often at its first step in the second functional, once it is predicted to gain under 4 meV more in the first or 8 meV in the second, and that gain is counted. One that runs out of steps may have up to 50 meV left. The size correction (after Kumagai and Oba) uses a static permittivity of 7.3.", "The remaining notes are on the crystal's structure and ground state.", "r²SCAN puts Cu's and Ag's filled d levels too high, so such a compound's gap is typically 0.6 to 1.1 eV too narrow, and can close."], "caution": "Some of these results are doubtful; see the notes after them.", "structure": {"cell": {"a": 5.737, "c": 10.749}, "sites": [["Ag", "2a", 0, 0, 0], ["Mg", "4d", 0, 0.5, 0.25], ["Ga", "2b", 0, 0, 0.5], ["S", "8i", 0.2285, 0.2285, 0.3763]], "relaxed_in": "r²SCAN", "starting_structure": "a calculated one from the Alexandria database"}, "values": {"host_band_gap_eV": 3.27, "stable_charges": [1, 0], "further_charges_may_be_stable": true, "transition_levels": [{"charges": "+1/0", "above_valence_band_eV": null, "below_conduction_band_eV": null}], "formation_energy_with_fermi_level_at_valence_band_top_eV": {"+1": -1.4, "0": null, "-1": 5.38}, "formation_energy_with_fermi_level_in_mid_gap_eV": 0.23, "growth_for_these_energies": {"favours_the_defect": "most", "chemical_potentials_from_elements_at_0_K_eV": {"Mg": -2.51, "Ag": 0.0}, "in_equilibrium_with": ["the phases into which the crystal would decompose, in its place", "elemental Ag", "solid AgGaS₂ from the Materials Project", "solid MgGa₂S₄ from the Materials Project"]}, "opposite_growth": {"chemical_potentials_from_elements_at_0_K_eV": {"Mg": -3.32, "Ag": -0.17}, "in_equilibrium_with": ["the phases into which the crystal would decompose, in its place", "solid MgS from the Materials Project", "solid AgS₂ (structure by analogy)", "solid Ag₂S from the Materials Project"], "adds_to_formation_energy_eV": 0.64}, "unpaired_electrons": {"+1": 0, "0": 1}}, "ground_state": {"method": "r²SCAN", "program": "our DFT code", "energy_above_hull_meV_per_atom": 12, "magnetic_order": "none"}, "notes_on_the_results": {"notes": ["Aligned by the mean electrostatic potential, HSE06's valence-band top lies 0.54 eV below r²SCAN's, and its conduction-band bottom 0.13 eV above r²SCAN's, whose gap is 2.60 eV with the supercell's settings. Unless it is said below, a deep level stays put while those edges move, so its depth changes by that edge's shift.", "It isn't known whether the defect can turn negative.", "At a charge of +1, it has 4 S at 2.47 Å, where Ag had 4 S at 2.57 Å. At a charge of 0 the defect has the localised electron. 42% of its orbital is on one Ga, with 44% in all on four S nearby. The Ga's 4 bonds to S, of 2.27 to 2.34 Å, lengthen by between 0.14 and 0.22 Å.", "At a charge of −1 it or the atoms near it can rearrange, but the best such structure that was found misses being stable by 0.42 eV where it comes nearest: it has 4 S at 2.32 to 2.48 Å, where Ag had 4 S at 2.57 Å, and one Ga atom has moved 0.9 Å off its site.", "These energies put the crystal 12 meV per atom above its competing phases of other formulas, which is within the functional's error, so it is taken as level with them, which narrows the chemical potentials' range or fixes them.", "The following capture's numbers are only for information, and aren't settled, since the energy of one of its two charges isn't. At a charge of 0 the defect can capture a hole from the valence-band top, which frees 3.09 eV. The atoms then move, by 2.8 amu^½ Å in mass-weighted distance, and give 0.77 eV to phonons, so the emission peaks at 2.33 eV. Of that relaxation, 0.13 eV is the correction for the cell's size, mostly for the ions' polarisation beyond it. The motion and its forces are only those within the cell. By the forces that set off that motion, the phonons' mean energy is 35 meV, and so the Huang–Rhys factor is 22. That makes the band 0.39 eV wide at half its height in the cold, and 0.50 eV at 300 K. The two states' parabolas cross 1.8 eV up, which is the classical barrier to capture without light. Any error in HSE06's gap passes into these energies.", "At a charge of −1 the extra electrons spread widely from each of the search's usual starting structures that settled in PBEsol, whose conduction band lies too low. So three distorted starting structures were relaxed again at a k-point where that band lies 0.47 eV higher. The lowest structure that kept those electrons localised was relaxed in r²SCAN at the usual k-point, and kept them there too.", "At a charge of 0 the electron is loosely trapped. In our tests such ones came out up to 1.1 eV deeper than in HSE06, so that charge's energy and levels aren't settled.", "These numbers aren't settled, and are only for information. With the Fermi level at the valence-band top, the formation energy came out at 1.69 eV at a charge of 0. A localised carrier's energy is from an orbital of the distorted cell without it, and moves with its band edge from r²SCAN to HSE06. Counted from the valence-band top, the runs put the level (+1/0) at 3.09 eV.", "With the Fermi level less than 1.40 eV above the valence-band top its energy is below zero, so it would form until it had pushed the Fermi level back.", "Only the nearest neighbours are listed, so longer bonds may be left out. HSE06 often makes so wide a gap too narrow, by a few tenths of an eV or, in the widest, by over 2 eV, so levels may lie further from one edge or both than is given, and one just inside the true gap may be missed. The edges' error also passes into the formation energies of charged states, and of those with a shallow or localised carrier."]}, "run_times": {"this_property": ["Our DFT code, r²SCAN single point (8 atoms, 75 k-points): 8 s on 4 vCPUs (Intel Xeon Platinum 8488C).", "Our DFT code, HSE06 single point with band energies (8 atoms, 75 k-points, bands at 1 k-point): 30 s on 16 vCPUs (AMD EPYC).", "Our DFT code, r²SCAN single point with band energies (8 atoms, 5×5×5 k-mesh, bands at 4 k-points): 5 s on 4 vCPUs (Intel Xeon 6975P-C).", "Our DFT code, r²SCAN DFPT Γ-point phonons, permittivity and Born charges with their ground state (8 atoms, 5×5×5 k-mesh, further k-points of its own for the field's response): 43 s on 4 vCPUs (AMD EPYC 9R45).", "pydefect, finite-size charge corrections, 13 runs: 2 to 6 s each on 4 vCPUs, summing to 40 s.", "Its runs, timed or not, include those on the perfect crystal, and any on an element, but not those behind its hull of competing phases."]}}